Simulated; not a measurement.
{"step": "CH3C(C)C(C)CH2* → CH2C(C)C(C)CH2* + H*", "face": "Ru(10-15)", "about": "Part of a network of reactions for the thermal atomic layer deposition of Ru on itself. The slab was cut from the crystal at rev-vdW-DF2's lattice (a = 2.711, c = 4.276 Å), and is 7.2 Å thick, with its lowest 50% of atoms held. It has narrow (0001) terraces, between steps of both close-packed sorts. In rev-vdW-DF2's tests of this slab with Cl, CO and an adatom, a finer k-mesh than the energies' moved an energy of adsorption by up to 0.01 eV (0.6%), a wider cell (where the site was the same) by 0.01 eV (0.6%), and more held layers by 0.13 eV (7.0%), where the percentages are of those energies' mean size.", "method": "Plane-wave PAW DFT in our DFT code. rev-vdW-DF2 made the structures and vibrations, from starts that learned potentials proposed, and r²SCAN+rVV10, optB88-vdW and RPBE are single points on those structures. optB88-vdW is close kin to rev-vdW-DF2, so their agreement shows little, and RPBE has no dispersion, so it binds large fragments too weakly. A star marks what is adsorbed. Each fragment is alone in its cell on a clean face, where a film that grows is crowded and rough. Energies are electronic, with no zero-point energy unless they say so. The slab is Ru80, with its lowest 40 atoms held, in a cell of 1.35 nm² by 25 Å, with a dipole correction. Its k-mesh is 2×2 shifted for structures and 3×3 for energies, which are extrapolated from a Gaussian smearing of 0.2 eV. Each energy had a search for lower electronic states. rev-vdW-DF2's also tested for a magnet, and the other methods have spin only where it found one. Wavenumbers are with the slab held still, so by the reduced mass the stretch of a bond to one of its atoms is too low, by up to about half where that atom is much the lighter. Reactants and products are each at their lowest found, and apart, from runs that aren't among those timed here. Atoms count as bonded within 1.22 times the sum of their covalent radii plus 0.1 Å, and hollows of different stacking aren't told apart.", "search": "The learned potential PET-MAD began 18 scans and 40 guesses with the bonds half made, and refined the lowest, which it also tried at 24 other places. Another learned potential climbed from 32 copies of the lowest tops. DFT tried 3 of the lowest paths, and a lower one may exist. Moves between sites and conformers are taken to be faster than the step. One calculator jumped between all these structures, which is the likely cause of any warning on its trajectory's energy.", "known_errors": ["Against 15 barriers of small molecules on Ru, Rh, Ir and NiAl, derived from measurements (three are those of functionals that match molecular beams, one of them RPBE), the mean absolute error was 0.41 eV (46% of the mean size) in rev-vdW-DF2, 0.50 (55%) in r²SCAN+rVV10, 0.35 (39%) in optB88-vdW and 0.16 (18%) in RPBE. On average rev-vdW-DF2 put the 7 from the gas 0.56 eV (77%) too low, the 5 splittings on the surface 0.29 eV (31%) too low and the 3 recombinations 0.28 eV (22%) too high. In rev-vdW-DF2, 29 differences between them of over 0.2 eV (0.87 on average) were 58% off, and 86% had the right sign. So rev-vdW-DF2 missed our pass mark (0.2 eV and 25%, with differences under 50% off and 85% right in sign). RPBE met it. Trends between faces are barely tested. No measured case had a halogen, a precursor or a large ligand, or was on Mo or a silicide.", "A random 162 steps were searched again on PET-MAD alone, about three times as hard and from another seed. In rev-vdW-DF2 its top was over 0.1 eV lower (about 14% of a typical barrier) in 24, and that much higher in 11. Only 10 of the lower ones were converged saddles that lead to the products, and those were at most 0.5 eV lower.", "As a test of the program alone, VASP made r²SCAN+rVV10 single points on the same structures for 1099 steps of smaller fragments without spin. Its barriers differed from our DFT code's by a mean 0.004 eV (0.6% of their mean size), and by at most 0.03."], "outcome": "The top is a saddle that was converged on DFT's forces, with a negative curvature along its mode. DFT relaxations from its two sides gave the structures before and after it. Those could stop at 0.05 eV/Å, so either may be a shelf and no true minimum.", "top_above_the_reactants_eV": {"rev-vdW-DF2": 0.79, "r²SCAN+rVV10": 0.79, "optB88-vdW": 0.86, "RPBE": 1.03, "range": "0.24 eV, 28% of their mean size (0.07 eV without RPBE)"}, "reaction_energy_eV": {"rev-vdW-DF2": -0.15, "r²SCAN+rVV10": -0.23, "optB88-vdW": -0.09, "RPBE": 0.11, "range": "0.34 eV, 234% of their mean size (0.14 eV without RPBE)", "signs": "differ, but only by RPBE's"}, "rates": {"about": "By transition-state theory, at kT/h over the highest in free energy of the top and the two sides, with no tunnelling, diffusion or count of equivalent paths. Where two fragments meet, a constant is per site, and is to be multiplied by both coverages. The adsorbate's atoms vibrate harmonically on a rigid slab, with imaginary modes and those under 50 cm⁻¹ raised to that, which understates the entropy of what is loosely bound.", "°C": [200, 300, 400], "forward": {"rev-vdW-DF2_zero_point_change_to_the_top_eV": -0.17, "rev-vdW-DF2_prefactor_over_the_top_at_300_°C_per_s": "3.2e+12", "log10_rate_constant_per_s": {"rev-vdW-DF2": [5.9, 7.1, 7.9], "r²SCAN+rVV10": [5.8, 7.0, 7.8], "optB88-vdW": [5.0, 6.4, 7.3], "RPBE": [3.3, 4.9, 6.1], "range": [2.6, 2.2, 1.8], "range_without_RPBE": [0.9, 0.7, 0.6]}}, "backward": {"rev-vdW-DF2_zero_point_change_to_the_top_eV": 0.0, "rev-vdW-DF2_prefactor_over_the_top_at_300_°C_per_s": "8.2e+12", "log10_rate_constant_per_s": {"rev-vdW-DF2": [2.9, 4.7, 5.9], "r²SCAN+rVV10": [1.9, 3.9, 5.3], "optB88-vdW": [2.7, 4.5, 5.8], "RPBE": [3.1, 4.8, 6.0], "range": [1.2, 0.9, 0.7], "range_without_RPBE": [1.0, 0.8, 0.6]}}}, "in_rev-vdW-DF2": {"apart": {"CH3C(C)C(C)CH2*": "C to 3 Ru; C to 1 Ru (×3); C to 4 Ru", "CH2C(C)C(C)CH2*": "C to 3 Ru (×2); C to 1 Ru (×3); C to 2 Ru", "H*": "H to 2 Ru"}, "along_the_path": {"before": {"eV_against_the_top_on_the_structures_mesh": -0.62, "parting_C8–H10_Å": 1.1, "bonded": "C to 3 Ru (×2); C to 1 Ru (×3)"}, "top": {"eV_against_the_top_on_the_structures_mesh": 0.0, "parting_C8–H10_Å": 1.55, "bonded": "C to 3 Ru (×2); C to 1 Ru (×3); C to 2 Ru; H to 1 Ru"}, "after": {"eV_against_the_top_on_the_structures_mesh": -0.77, "parting_C8–H10_Å": 3.22, "bonded": "C to 3 Ru (×2); C to 1 Ru (×3); C to 2 Ru; H to 3 Ru"}}, "at_the_top": {"bonds_to_the_slab_Å": {"C1–Ru(s)": [2.04, 2.06, 2.06], "C2–Ru(s)": [2.18], "C3–Ru(s)": [2.31, 2.44], "C6–Ru(s)": [2.34], "C7–Ru(s)": [2.0, 2.01, 2.08], "C8–Ru(s)": [2.33], "H10–Ru(s)": [1.68]}, "own_bonds_Å": {"C1–C2": 1.49, "C2–C3": 1.44, "C2–C6": 1.49, "C6–C7": 1.46, "C6–C8": 1.47}, "bader_charge_e": -1.3, "bader_charges_e": {"C1": -0.49, "C2": -0.06, "C3": -0.22, "C6": -0.07, "C7": -0.49, "C8": -0.1}, "work_function_eV": {"clean": 4.87, "with_it": 4.46}, "d_band_centre_of_the_bonded_atoms_when_clean_eV": -1.45, "largest_move_of_a_slab_atom_Å": 0.15, "wavenumbers_cm-1": "911i 153 225 259 273 302 317 345 434 452 518 541 566 593 608 637 741 816 867 921 1012 1069 1097 1181 1239 1260 1381 1398 1831 2805 2980 3045 3058", "structure_Å": "C1 0.00 0.00 0.03; C2 0.76 0.77 1.06; C3 1.89 0.17 1.72; H4 2.38 0.67 2.55; H5 1.82 -0.93 1.87; C6 0.56 2.24 1.01; C7 -0.34 2.66 -0.07; C8 1.17 3.27 1.86; H9 0.50 4.11 2.09; H10 2.51 4.00 1.57; H11 1.66 2.89 2.77; Ru(s) 0.50 -1.40 -1.40; Ru(s) 0.17 1.30 -1.56; Ru(s) -1.92 -0.30 -0.62; Ru(s) 2.46 1.46 -0.12; Ru(s) 2.83 -1.17 -0.10; Ru(s) -0.11 4.05 -1.48; Ru(s) -2.25 2.41 -0.64; Ru(s) 2.14 4.19 -0.06"}}, "run_times": ["a search for a fragment's poses with the learned potential PET-MAD (91 atoms): 677 s on 16 vCPUs (AMD EPYC).", "a search for a step's saddles with the learned potential PET-MAD (91 atoms): 960 s on 16 vCPUs (Intel Xeon).", "rev-vdW-DF2 search for a saddle and its ends in our DFT code, with the learned potential PET-MAD choosing the steps (91 atoms): 1,256 s on 16 vCPUs (AMD EPYC).", "rev-vdW-DF2 relaxation of a slab in our DFT code (80 atoms): 45 s on 16 vCPUs (AMD EPYC).", "rev-vdW-DF2 single point on a slab in our DFT code, with a search for lower electronic states, 3 runs (80 to 91 atoms): 31 to 491 s each on 16 vCPUs (AMD EPYC).", "r²SCAN+rVV10 single point on a slab in our DFT code, with a search for lower electronic states, 2 runs (80 to 91 atoms): 170 to 359 s each on 16 vCPUs (AMD EPYC, Intel Xeon).", "optB88-vdW single point on a slab in our DFT code, with a search for lower electronic states, 2 runs (80 to 91 atoms): 45 to 92 s each on 16 vCPUs (AMD EPYC).", "RPBE single point on a slab in our DFT code, with a search for lower electronic states, 2 runs (80 to 91 atoms): 39 to 61 s each on 16 vCPUs (AMD EPYC).", "searches for saddles and their ends with a learned potential, and not DFT (91 atoms): 26 s on one shared H100.", "rev-vdW-DF2 force constants of an adsorbate by finite differences in our DFT code, 2 runs (91 atoms): 1,429 to 2,566 s each on 16 vCPUs (Intel Xeon)."]}